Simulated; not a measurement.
{"formula": "Cu2PtSe4", "space_group": "Imma", "property": "optical response and colour of a metal", "method": {"name": "r²SCAN", "program": "dft", "known_error": "In our tests on 21 metals, its reflectance near 633 nm missed the measured one by 4 percentage points in the median, but by 19 to 28 in copper, TiN and AuAl₂, and in an earlier test by 38 in VN."}, "notes": ["The spectrum is that of independent particles, without local fields or spin–orbit coupling. The free electrons' damping isn't calculated, but taken as 0.1 eV. The transitions between bands are smeared by 0.1 eV, and their lifetimes, which would smooth peaks and dips, are left out.", "A reflectance is a flat surface's at normal incidence, and the colour is that of its mirror reflection in daylight. They and ε are means over polarisations. The film is free-standing and has that mean ε, and the sunlight is AM1.5G. The sphere is far smaller than the wavelength, and a value for a range is a mean over photon energy.", "r²SCAN puts the filled d bands of Cu too high, so any transitions from them begin too low, in a true metal by some tenths of an eV.", "The lowest plasmon is taken as the first energy at which ε₁ rises through zero with an ε₂ under 2, or under 5 if that zero is sharp. The strongest peak of energy loss can lie far higher. Over 8 eV ε₁ often grazes zero, so the plasmon can be many eV wide, and another zero could have counted. Its energy hasn't been tested against measurement."], "values": {"unscreened_plasma_energy_of_free_electrons_eV": 2.52, "least_unscreened_plasma_energy_over_polarisations_eV": 1.98, "polarisation_of_plasmon_and_onset": "along b", "lowest_plasmon_eV": 19.54, "interband_onset_eV": null, "reflectance_percent": {"450 nm": 45, "550 nm": 47, "633 nm": 48, "650 nm": 48}, "permittivity_at_633_nm": {"ε1": 3.6, "ε2": 17}, "interband_ε2": {"0.5 eV": 30, "0.75 eV": 29, "1 eV": 17, "1.25 eV": 14, "1.5 eV": 14, "2 eV": 16, "3 eV": 8.5, "5 eV": 5.0}, "colour_CIELAB": {"L*": 75, "a*": -1, "b*": 3, "C*": 3}, "sunlight_absorbed_by_an_opaque_piece_percent": 52, "daylight_through_a_10_nm_film_percent": 29, "width_of_hyperbolic_range_eV": 0.0, "absorption_of_a_small_sphere_in_water_um2_per_um3": {"400 to 700 nm": 20, "700 to 1350 nm": 6.5}, "mean_interband_ε2_from_800_to_2500_nm": 20}, "structure": {"cell": {"a": 7.051, "b": 7.328, "c": 10.796}, "sites": [["Cu", "4c", 0.25, 0.25, 0.25], ["Cu", "4e", 0, 0.25, 0.6478], ["Pt", "4a", 0, 0, 0], ["Se", "8h", 0, 0.02, 0.2317], ["Se", "8i", 0.2437, 0.25, 0.0041]], "relaxed_in": "r²SCAN", "starting_structure": "a calculated one from the Alexandria database"}, "ground_state": {"method": "r²SCAN", "program": "dft", "energy_above_hull_meV_per_atom": 51, "magnetic_order": "none"}, "notes_on_the_results": {"notes": ["The free electrons' plasma energy is 2.52 eV (2.0 along a, 3.0 along b and 2.5 along c). The plasmon is given for light polarised along b, where the crystal conducts best. That polarisation's ε₁ first rises through zero at 0.52 eV, but with an ε₂ of 39 that is too damped to count as a plasmon. The lowest zero that is sharp, or has little loss, is the plasmon at 19.54 eV.", "Up to 8 eV, the mean ε₂ of the transitions between bands has local peaks of 18 at 1.7 eV and 7.8 at 6.0 eV. For light polarised along b, the ε₂ of the transitions between bands is already over 1 at 0.3 eV, the lowest energy that is looked at, so no onset is given. A clear window, in which it stays under 1 just above the plasmon, is looked for only where the plasmon lies under 5 eV.", "At 633 nm, by axis, ε is −0.11 + 15i along a, 2.0 + 17i along b and 9.1 + 18i along c. Depending on the polarisation, it reflects 49% along a, 49% along b and 47% along c, a contrast of 2 points.", "Between 0.5 and 5 eV, a small sphere of it in water absorbs with its most prominent peak at 3.76 eV, where its cross-section for each volume is 47 μm² per μm³ and ε is 0.55 + 4.5i for the polarisation that absorbs most. The sphere's plasmon needs ε₁ near −3.5 and a small ε₂.", "From 7.06 eV to 8 eV, the highest that is looked at, ε₁ is negative for one polarisation and positive for another, and that is the widest of several such stretches. But to count as hyperbolic it has to be larger in size than ε₂ in both, and no such range is 0.05 eV wide. Within that stretch it comes nearest at 7.76 eV, where ε is 0.44 + 4.9i along a, −0.47 + 4.4i along b and −0.11 + 4.0i along c."]}, "run_times": {"this_property": ["r²SCAN single point with independent-particle optics (14 atoms, 192 k-points, 96-point k-mesh for the optics, 212 bands, k·p interpolation between the k-points): 4.0 min on 4 vCPUs (Intel Xeon)."]}}